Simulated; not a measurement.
{"formula": "Fe2MnSi", "space_group": "P4/mmm", "property": "Bader charges", "method": {"name": "r²SCAN, with Bader's analysis of the density", "program": "our DFT code", "known_error": "In our tests on over 100 crystals, our DFT code's and VASP's mean charges of an element differed by 0.01 e in the median, and by about 0.3 e at most, in perchlorates, where our DFT code's match a calculation with all the electrons."}, "notes": ["A Bader charge is not an oxidation state: in a salt it's usually smaller, and in an alloy it also counts how the atoms share the space.", "Our own script averages the atoms' charges, and gives any maximum of the density on a bond between two like atoms of a non-metal or metalloid to those atoms.", "Electrons between the atoms, as in an electride, count as an atom's unless the density has a maximum there.", "The remaining notes are on the crystal's structure and ground state.", "r²SCAN puts the magnetic metals Cr, Fe and Co too low in energy beside many of their compounds, so one that has been made can seem unstable, most of all where that element is among its competing phases.", "r²SCAN can give a metal moments that are too large, or that the real one lacks, and can choose the wrong order."], "structure": {"cell": {"a": 3.536, "c": 3.724}, "sites": [["Fe", "2e", 0, 0.5, 0.5], ["Mn", "1a", 0, 0, 0], ["Si", "1c", 0.5, 0.5, 0]], "relaxed_in": "r²SCAN", "starting_structure": "a calculated one from the Alexandria database"}, "values": {"mean_charges_e": {"Fe": 0.05, "Mn": 0.3, "Si": -0.39}, "mean_basin_volumes_Å3": {"Fe": 11.1, "Mn": 10.6, "Si": 13.7}}, "ground_state": {"method": "r²SCAN", "program": "our DFT code", "energy_above_hull_meV_per_atom": 41, "magnetic_order": "ferromagnetic"}, "run_times": {"this_property": ["Our DFT code, r²SCAN single point with Bader charges (4 atoms, 4,394 k-points, spin-polarised): 65 s on 4 vCPUs (AMD EPYC)."]}}